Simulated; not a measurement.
{"formula": "Eu6AsO12", "space_group": "R-3", "property": "magnetic ground state among collinear orders", "method": {"name": "r²SCAN", "program": "dft", "known_error": "On compounds whose moments are Eu's in our tests, it told rightly whether a magnet has a net moment or is an antiferromagnet in 40 of 65, gave a net moment to 25 of the 51 antiferromagnets, and gave moments to all 6 that have no magnetic order. Its competing phases and elements may have used any of our builds. Put on one zero, their energies agreed within 0.13 meV per atom in nine of ten, but about one magnetic run in fifty ended in another state."}, "notes": ["The moments are spins alone, and a site's is that within a sphere whose radius is about 0.4 of its atom's shortest bond.", "A label such as O1 counts that element's sites, in the structure's order.", "The polarisation is averaged over about 0.1 eV.", "r²SCAN can make the volume of a compound of divalent Eu 5% too small. It also binds trivalent Eu too weakly, by about 0.6 eV for each Eu atom beyond its usual error, in our test against measurement.", "r²SCAN can choose the wrong magnetic order in a metal."], "caution": "Some of these results are doubtful; see the notes after them.", "structure": {"cell": {"a": 9.796, "c": 9.456}, "sites": [["Eu", "18f", 0.0511, 0.2594, 0.6548], ["As", "3a", 0, 0, 0], ["O", "18f", 0.0345, 0.2273, 0.4037], ["O", "18f", 0.0436, 0.1792, 0.894]], "relaxed_in": "r²SCAN", "starting_structure": "a guess, made by putting other elements into a known structure and scaling its cell"}, "values": {"magnetic_order": "ferromagnetic", "kind_of_order_is_decided_in_this_method": true, "net_moment_μB_per_formula_unit": 35.0, "magnetisation_T": 1.56, "site_moments_μB": {"Eu": 5.88, "O1": -0.21, "O2": -0.07}, "spin_polarisation_at_fermi_level_percent": 100, "whole_band_gap_of_the_insulating_spin_eV": 4.3, "list_of_orders": [{"order": "parallel spins", "energy_meV_per_magnetic_atom": 0}, {"order": "spins opposed in none of the Eu–Eu pairs at 3.55 Å and half at 3.65 Å", "energy_meV_per_magnetic_atom": 14.2}, {"order": "spins opposed in none of the Eu–Eu pairs at 3.55 Å and 2/3 at 3.65 Å", "energy_meV_per_magnetic_atom": 25}, {"order": "spins opposed in 2/3 of the Eu–Eu pairs at 3.55 Å and 1/3 at 3.65 Å", "energy_meV_per_magnetic_atom": 31}, {"order": "spins opposed in all of the Eu–Eu pairs at 3.55 Å and all at 3.65 Å", "energy_meV_per_magnetic_atom": 48}]}, "ground_state": {"method": "r²SCAN", "program": "dft", "energy_above_hull_meV_per_atom": 15}, "notes_on_the_results": {"notes": ["By their coarse meshes of k-points, the list's energies can be several meV off.", "Its Eu has a moment of about 6 μB, which marks it as trivalent, or nearly so. The real trivalent ion has no moment in its ground state, since its orbital moment, which is left out here, cancels its spin. r²SCAN also puts its one empty majority-spin 4f level at or just above the Fermi level, which closes any real gap or makes it far too narrow.", "This is the lowest state found from ten collinear starts. The list's distances and energies, per Eu, are from rougher runs with fewer k-points, on the structure relaxed from parallel spins. With the two compared states relaxed and with the full k-points, the best other state of short period (spins opposed in none of the pairs at 3.55 Å and 2/3 at 3.65 Å) lies 25 meV per Eu higher. An order that turns over less often, as with two layers up and two down, or unevenly, as with one spin in four, lies closer to parallel spins, at +13.5 meV per Eu with the full k-points, but isn't counted as the best other state. The list leaves out further states, from +32 up.", "It is a half-metal, with its gap in the minority spin. r²SCAN puts europium's filled 4f states too high, which often closes a gap, and then makes its magnetic order and spin polarisation unreliable. In that functional the crystal's electrons nearly fill whole bands, so the real one may well be a semiconductor."]}}